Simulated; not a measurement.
{"material": "I4₁md NbP(001) on Pnma PdSi(101)", "family": "joints between two conductors", "design": {"substrate": "PdSi", "film": "NbP", "fit": 1}, "method": "One abrupt interface between two stoichiometric slabs in vacuum, at 0 K, with the film strained to the substrate. Indices are on the axes of each space group's standard setting. Each crystal was relaxed beforehand in r²SCAN+rVV10 in VASP. The learned potential PET-MAD ranked its faces and endings, and with D3 chose the arrangement, and but for magnetic metals and some other magnets set the film's thinning and inner displacements and each slab's far face, which DFT holds as they are. On earlier builds of our DFT code (PAW, 480 eV, dipole correction), r²SCAN+rVV10 first relaxed up to 6 Å on each side of the interface, and the same atoms of each slab alone, for up to three pairs of endings. The reported pair is the one that then had the highest work of separation less the cost of its two cuts, which is the potential's less what the bare slabs gain in DFT. The (001) of NbP is cut with its metal outermost. Wherever its bare slab's outer plane isn't yet wholly of P, the method starts that slab again with its outer bilayer slid and turned over, so that each Nb lies over an atom of P in the next bilayer, and each P over one of Nb. The film is then joined to the substrate again. PET-MAD, with D3, tries 48 placings of the two relaxed slabs as rigid bodies, and r²SCAN+rVV10 relaxes the best. That cell ends 0.81 J/m² above the first, so the first is reported. In the reported joined cell, NbP's outer plane is still wholly of Nb. The other bare slab is the search's own, and may not be its lowest.", "check_against_measurements": {"summary": "The works were compared with published values for 30 pairs. The 6 pairs of solid elements, whose values rest on estimated surface energies, were 0.27 J/m² off (root mean square), but the 24 of a metal on a carbide, nitride or boride, mostly measured as liquid drops and then raised by 28% (the median by which the solid metals' calculated surface energies exceed their liquids' measured surface tensions), were 1.3 J/m² too high on average, and their differences hardly beat predicting none (1.15 against 1.26 J/m²). The work functions of 41 faces, nearly all of elements, were 0.31 eV off, and 0.11 eV too low on average. Works between other compounds, and the distance, are unchecked. About a fifth of the library was added after this comparison: most of its magnets, ordered alloys and semimetals, every crystal of over 24 atoms, and those with Pr, Nd or a noble gas.", "properties": {"work of separation": {"bar": "missed, with an error in a change of 1.18 J/m², against a bar of 0.45 and 1.44 for predicting no change", "least_change_taken_as_resolved": "1.45 J/m²"}, "contact potential": {"bar": "missed, with an error in a change of 0.41 eV, against a bar of 0.30 and 0.82 for predicting no change", "least_change_taken_as_resolved": "0.45 eV"}}}, "warnings": ["Nothing tests how far the two crystals would react in time, or whether this interface could be grown. Other faces, endings or oxygen contents can give very different values."], "caution": "Some of these results are doubtful; see the notes after them.", "substrate": {"formula": "PdSi", "space_group": "Pnma", "lattice_lengths_A": [5.599, 3.411, 6.148], "face": "(101)", "cells_in_the_ending": 1, "outer_planes_before_relaxing": "Pd₂Si, Si at 0.9 Å, Si at 1.7 Å, Pd₂Si at 2.5 Å", "on_the_relaxed_bare_face": "each element's outermost atom lies at a depth of 0.0 Å for Pd and 0.1 Å for Si", "bare_work_function_eV": 4.88}, "film": {"formula": "NbP", "space_group": "I4_1md", "lattice_lengths_A": [3.334, 3.334, 11.399], "face": "(001)", "cells_in_the_ending": 1, "outer_planes_before_relaxing": "Nb, P at 0.9 Å, Nb at 2.8 Å", "on_the_relaxed_bare_face": "each element's outermost atom lies at a depth of 0.0 Å for P and 0.8 Å for Nb", "note": "The lattice lengths are the unstrained crystal's, and the bare levels the strained film's.", "bare_work_function_eV": 4.59}, "fit": "5 cells of NbP(001) on 2 of PdSi(101), with [010] along [010], in 56.7 Å² and 98 atoms; the film is strained by +2.3% and −0.2% in the plane and −0.9% along its normal", "values": {"work_of_separation_J_per_m2": 2.33, "shortest_distance_across_A": 2.45, "contact_potential_eV": -0.29}, "standard_errors": {}, "definitions": {"work_of_separation_J_per_m2": "The energy to part the interface into two relaxed slabs, with the film still strained.", "shortest_distance_across_A": "The shortest distance between an atom of the substrate and one of the film.", "contact_potential_eV": "The film's work function less the substrate's, on the bare faces that join."}, "search": ["the learned potential PET-MAD, with D3's dispersion, relaxed 32 placings, and has a work of separation of 3.87 J/m² for this one, against its own bare slabs", "PdSi ends, before relaxing and in one cell of its face, in Pd₂Si, Si at 0.9 Å, Si at 1.7 Å, Pd₂Si at 2.5 Å", "NbP ends, before relaxing and in one cell of its face, in Nb, P at 0.9 Å, Nb at 2.8 Å"], "other_endings": [], "bonding": "shortest distance across 2.45 Å (P–Si, the film's atom first); contacts within 1.17 times their covalent radii and 0.7 Å of both atoms' shortest: P–Si 1.8 per nm² at 2.45 Å, Nb–Si 17.6 per nm² at 2.61–3.01 Å, Nb–Pd 21.2 per nm² at 2.82–3.41 Å", "structure": {"cell_A": [[3.411, 0.0, 0.0], [0.0, 16.631, 0.0], [0.0, 0.0, 38.4]], "symbols": "Pd Pd Si Si Si Si Pd Pd Pd Pd Si Si Si Si Pd Pd Pd Pd Si Si Si Si Pd Pd Pd Pd Si Si Si Si Pd Pd Pd Pd Si Si Si Si Pd Pd Pd Pd Si Si Si Si Pd Pd P Nb P Nb P Nb P Nb P Nb P Nb P Nb P Nb P Nb P Nb P Nb P Nb P Nb P Nb P Nb P Nb P Nb P Nb P Nb P Nb P Nb P Nb P Nb P Nb P Nb", "substrate_atoms": 48, "positions_from_the_learned_potential_A": [[2.55, 3.9, 6.84], [0.85, 8.05, 6.86], [2.56, 1.48, 6.92], [2.56, 6.27, 7.46], [0.85, 4.33, 8.39], [0.86, 0.78, 8.98], [2.56, 2.49, 9.3], [0.85, 6.65, 9.34], [2.56, 0.1, 10.84], [0.85, 4.23, 10.85], [2.56, 5.99, 11.09], [2.56, 2.48, 11.67], [0.85, 0.51, 12.55], [0.86, 5.33, 13.11], [2.57, 7.09, 13.36], [0.86, 2.89, 13.36], [2.56, 4.73, 14.83], [0.86, 0.48, 14.94], [2.56, 2.24, 15.09], [2.61, 7.0, 15.81], [0.85, 5.08, 16.95], [0.85, 1.64, 17.23], [2.56, 3.35, 17.16], [0.91, 7.43, 17.45], [2.55, 12.21, 6.84], [0.85, 16.36, 6.86], [2.56, 9.8, 6.92], [2.56, 14.59, 7.46], [0.85, 12.65, 8.39], [0.86, 9.1, 8.98], [2.56, 10.8, 9.3], [0.85, 14.96, 9.34], [2.56, 8.42, 10.84], [0.85, 12.55, 10.85], [2.56, 14.31, 11.09], [2.56, 10.8, 11.67], [0.85, 8.83, 12.55], [0.85, 13.63, 13.17], [2.56, 15.39, 13.37], [0.85, 11.2, 13.41], [2.53, 13.02, 14.92], [0.86, 8.81, 14.94], [2.55, 10.6, 15.22], [2.58, 15.41, 15.81], [2.32, 13.56, 17.38], [2.04, 9.72, 17.46], [0.73, 11.73, 16.9], [0.87, 15.9, 17.45], [0.85, 10.03, 31.56], [2.55, 8.37, 30.7], [2.55, 10.03, 28.76], [0.85, 8.37, 27.81], [2.55, 11.7, 25.93], [0.84, 10.04, 25.01], [0.83, 11.7, 23.13], [2.54, 10.06, 22.21], [0.83, 10.1, 20.33], [2.55, 8.41, 19.61], [0.85, 6.7, 31.56], [2.55, 5.04, 30.7], [2.55, 6.7, 28.76], [0.85, 5.04, 27.81], [2.55, 8.37, 25.93], [0.84, 6.71, 25.01], [0.84, 8.38, 23.12], [2.55, 6.7, 22.22], [0.85, 6.73, 20.34], [2.56, 5.2, 19.3], [0.85, 3.38, 31.56], [2.55, 1.71, 30.7], [2.55, 3.38, 28.76], [0.85, 1.72, 27.81], [2.55, 5.05, 25.93], [0.84, 3.38, 25.01], [0.84, 5.03, 23.1], [2.55, 3.4, 22.1], [0.85, 3.41, 20.17], [2.55, 1.61, 19.36], [0.85, 0.05, 31.56], [2.55, 15.02, 30.7], [2.55, 0.05, 28.76], [0.85, 15.02, 27.81], [2.55, 1.72, 25.93], [0.84, 0.06, 25.01], [0.84, 1.75, 23.09], [2.54, 0.06, 22.22], [0.84, 0.03, 20.35], [2.54, 14.99, 19.58], [0.85, 13.36, 31.56], [2.55, 11.69, 30.7], [2.55, 13.36, 28.76], [0.85, 11.69, 27.81], [2.55, 15.03, 25.93], [0.84, 13.36, 25.01], [0.83, 15.01, 23.12], [2.54, 13.34, 22.19], [0.83, 13.3, 20.31], [2.51, 11.69, 19.32]], "relaxed_positions_A": [[2.55, 3.9, 6.84], [0.85, 8.05, 6.86], [2.56, 1.48, 6.92], [2.56, 6.27, 7.46], [0.85, 4.33, 8.39], [0.86, 0.78, 8.98], [2.56, 2.49, 9.3], [0.85, 6.65, 9.34], [2.56, 0.1, 10.84], [0.85, 4.23, 10.85], [2.56, 5.99, 11.09], [2.56, 2.48, 11.67], [0.85, 0.51, 12.55], [0.86, 5.33, 13.14], [2.56, 7.11, 13.39], [0.86, 2.9, 13.37], [2.56, 4.73, 14.85], [0.86, 0.47, 14.94], [2.57, 2.24, 15.09], [2.56, 7.05, 15.86], [0.86, 5.0, 16.85], [0.86, 1.64, 17.21], [2.57, 3.32, 17.18], [0.86, 7.25, 17.54], [2.55, 12.21, 6.84], [0.85, 16.36, 6.86], [2.56, 9.8, 6.92], [2.56, 14.59, 7.46], [0.85, 12.65, 8.39], [0.86, 9.1, 8.98], [2.56, 10.8, 9.3], [0.85, 14.96, 9.34], [2.56, 8.42, 10.84], [0.85, 12.55, 10.85], [2.56, 14.31, 11.09], [2.56, 10.8, 11.67], [0.85, 8.83, 12.55], [0.85, 13.63, 13.17], [2.56, 15.39, 13.37], [0.85, 11.21, 13.39], [2.56, 13.03, 14.91], [0.86, 8.87, 15.02], [2.55, 10.62, 15.21], [2.58, 15.41, 15.86], [2.47, 13.49, 17.36], [0.85, 9.68, 18.02], [0.83, 11.65, 16.78], [0.88, 15.96, 17.49], [0.86, 9.97, 31.64], [2.57, 8.3, 30.78], [2.57, 9.97, 28.84], [0.86, 8.31, 27.89], [2.57, 11.64, 26.01], [0.86, 9.97, 25.09], [0.86, 11.65, 23.2], [2.56, 9.98, 22.28], [0.86, 10.04, 20.44], [2.56, 8.36, 19.63], [0.86, 6.64, 31.64], [2.57, 4.98, 30.78], [2.57, 6.64, 28.84], [0.86, 4.98, 27.89], [2.57, 8.31, 26.01], [0.86, 6.65, 25.09], [0.86, 8.31, 23.2], [2.57, 6.65, 22.28], [0.86, 6.66, 20.39], [2.57, 5.15, 19.33], [0.86, 3.31, 31.64], [2.57, 1.65, 30.78], [2.57, 3.32, 28.84], [0.86, 1.65, 27.89], [2.57, 4.98, 26.01], [0.86, 3.32, 25.09], [0.86, 4.97, 23.16], [2.57, 3.33, 22.15], [0.86, 3.35, 20.21], [2.57, 1.56, 19.39], [0.86, -0.01, 31.64], [2.57, 14.96, 30.78], [2.57, -0.01, 28.84], [0.86, 14.96, 27.89], [2.57, 1.66, 26.01], [0.86, -0.01, 25.09], [0.86, 1.68, 23.16], [2.57, -0.01, 22.27], [0.87, -0.05, 20.37], [2.57, 14.91, 19.54], [0.86, 13.29, 31.64], [2.57, 11.63, 30.78], [2.57, 13.29, 28.84], [0.86, 11.63, 27.89], [2.57, 14.96, 26.01], [0.86, 13.3, 25.09], [0.86, 14.96, 23.18], [2.57, 13.28, 22.23], [0.86, 13.23, 20.34], [2.56, 11.58, 19.33]], "largest_force_eV_per_A": 0.026}, "notes_on_the_results": {"warnings": ["The joined cell has rearranged, moving an atom of Pd in PdSi by 1.8 Å, and another search could end elsewhere.", "The crystals have begun to react or mix, and the values include that. These atoms have lost at least half of their shortest bonds to their own crystal, and are bonded to the other: 1 Si of PdSi (from Si to P).", "Alone, the slab of NbP has rearranged, moving an atom of Nb by 2.0 Å. Its bare levels are that slab's, and the work is measured against it.", "The new slab is one more start, and not a search of the face's reconstructions, and the second joined cell is one more placing. A lower joined cell would have a higher work, and could have another line-up and dipole. The comparison with measurements had each search's own bare slabs and joined cell, so it doesn't test a work that is found this way."]}, "run_times": ["structure search with the learned potential PET-MAD and D3 (98 atoms): 126 s on 16 vCPUs (AMD EPYC).", "r²SCAN+rVV10 relaxation of a slab in our DFT code, 3 runs (48 to 98 atoms): 42 to 413 s each on 16 vCPUs (AMD EPYC).", "r²SCAN+rVV10 single point of a slab in our DFT code, 3 runs (48 to 98 atoms): 34 to 127 s each on 16 vCPUs (AMD EPYC).", "r²SCAN+rVV10 single point of a slab in our DFT code, 2 runs (98 atoms): 83 to 162 s each on 16 vCPUs (AMD EPYC, Intel Xeon).", "r²SCAN+rVV10 single point of a slab in our DFT code, 3 runs (48 to 50 atoms): 104 to 202 s each on 8 vCPUs (Intel Xeon).", "r²SCAN+rVV10 relaxation of a slab in our DFT code (50 atoms): 243 s on 8 vCPUs (Intel Xeon).", "search of a film's placings with the learned potential PET-MAD and D3 (98 atoms): 43 s on 16 vCPUs (Intel Xeon).", "r²SCAN+rVV10 relaxation of a slab in our DFT code (98 atoms): 191 s on 16 vCPUs (AMD EPYC)."]}